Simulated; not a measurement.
{"formula": "SrMg(SO4)2", "space_group": "R-3", "property": "Seebeck coefficient against doping and temperature", "of": {"carriers": "electrons"}, "method": {"name": "Boltzmann equation at a constant relaxation time, on HSE06's bands with spin–orbit coupling, as our own script fitted them to its levels and r²SCAN's", "program": "The DFT code and BoltzTraP2 26.3.1", "known_error": "In our only tests with gaps over 1 eV in r²SCAN, on three oxides and TiCoSb, whose gaps reach 2.2 eV, it fell short of all 14 measured coefficients, typically by a third."}, "notes": ["BoltzTraP2 interpolated the bands from 106 k-points that symmetry leaves distinct, and misses further points near the edges by about 1 meV.", "Each mass is that of one parabolic band with as many electrons and the same conductivity or Seebeck coefficient.", "The values without an axis are for grains of all orientations side by side.", "While one sign of carrier conducts, the coefficient depends on how the relaxation time changes with energy, and not on its length. The second set of values has scattering in proportion to the density of states, which in doped crystals missed measurements by more, nearly always falling short, and sometimes had the wrong sign.", "Doping only moves the Fermi level in the static crystal's bands, which is crude at 10²¹ per cm³. Phonon drag and polarons are left out, and whether the crystal can be so doped or so heated isn't calculated.", "The remaining notes are on the crystal's structure and ground state.", "The gap in r²SCAN is typically 20 to 30% too narrow, by our tests."], "caution": "Some of these results are doubtful; see the notes after them.", "structure": {"cell": {"a": 4.794, "c": 21.244}, "sites": [["Sr", "3a", 0, 0, 0], ["Mg", "3b", 0, 0, 0.5], ["S", "6c", 0, 0, 0.2467], ["O", "6c", 0, 0, 0.3166], ["O", "18f", 0.0113, 0.2988, 0.2255]], "relaxed_in": "r²SCAN", "starting_structure": "a calculated one from the Alexandria database"}, "values": {"net_doping_per_cm3": [1e+18, 1e+19, 1e+20, 1e+21], "seebeck_coefficient_microvolt_per_K": {"300 K": [-399, -208, -64, null], "600 K": [-487, -292, -119, null], "900 K": [-542, -345, -163, null]}, "seebeck_coefficient_with_scattering_by_density_of_states_microvolt_per_K": {"300 K": [-351, -167, -41, null], "600 K": [-440, -246, -83, null], "900 K": [-491, -295, -117, null]}, "seebeck_coefficient_by_axis_microvolt_per_K": {"a": {"300 K": [-399, -208, -64, null], "600 K": [-487, -292, -119, null], "900 K": [-542, -345, -163, null]}, "c": {"300 K": [-398, -207, -65, null], "600 K": [-487, -292, -120, null], "900 K": [-542, -345, -163, null]}}, "conductivity_over_relaxation_time_1e18_per_ohm_m_s": {"300 K": [0.058, 0.58, 5.6, null], "600 K": [0.057, 0.57, 5.5, null], "900 K": [0.056, 0.56, 5.4, null]}, "conductivity_over_relaxation_time_by_axis_1e18_per_ohm_m_s": {"a": {"300 K": [0.06, 0.6, 5.8, null], "600 K": [0.059, 0.59, 5.7, null], "900 K": [0.057, 0.57, 5.6, null]}, "c": {"300 K": [0.055, 0.55, 5.3, null], "600 K": [0.054, 0.53, 5.2, null], "900 K": [0.052, 0.52, 5.1, null]}}, "fermi_level_above_the_conduction_band_bottom_eV": {"300 K": [-0.05, 0.02, 0.16, null], "600 K": [-0.16, -0.04, 0.14, null], "900 K": [-0.29, -0.11, 0.12, null]}, "conductivity_mass_in_electron_masses": {"300 K": [0.48, 0.48, 0.5, null], "600 K": [0.49, 0.49, 0.51, null], "900 K": [0.51, 0.51, 0.52, null]}, "seebeck_mass_in_electron_masses": {"300 K": [0.48, 0.48, 0.47, null], "600 K": [0.48, 0.48, 0.48, null], "900 K": [0.48, 0.49, 0.5, null]}, "highest_power_factor_over_relaxation_time_1e10_W_per_m_K2_s": {"300 K": 2.9, "600 K": 7.9, "900 K": 18}, "doping_at_that_power_factor_per_cm3": {"300 K": 3e+19, "600 K": 8e+19, "900 K": 7e+20}, "seebeck_coefficient_at_that_power_factor_microvolt_per_K": {"300 K": -130, "600 K": -136, "900 K": -75}, "with_a_coefficient_of_at_least_100_microvolt_per_K": {"highest_power_factor_over_relaxation_time_1e10_W_per_m_K2_s": {"900 K": 15}, "doping_at_that_power_factor_per_cm3": {"900 K": 3e+20}, "seebeck_coefficient_at_that_power_factor_microvolt_per_K": {"900 K": -101}}, "gap_of_these_bands_eV": 8.21}, "ground_state": {"method": "r²SCAN", "program": "dft", "energy_above_hull_meV_per_atom": 20, "magnetic_order": "none"}, "notes_on_the_results": {"notes": ["The bands are r²SCAN's, corrected by a fit to HSE06's own levels at 53 k-points. Near the edges the fit misses a point that is left out of it by about 1 meV, on average.", "The bands have a gap of 8.21 eV, against a gap of 7.06 eV in r²SCAN with spin–orbit coupling.", "Within 0.3 eV of their bottom, the conduction bands have minima at Γ (one valley).", "A null Seebeck coefficient at one doping is where the Fermi level would lie over 0.5 eV beyond the gap, which wasn't calculated.", "The highest power factor is sought among the dopings of 10¹⁷ to 10²¹ per cm³ that give the coefficient the carriers' own sign, and leave the Fermi level within 0.5 eV of the gap. At 900 K it is still rising at one of those limits. At 900 K its coefficient is under 100 μV/K in size, so the carriers' own conduction of heat would leave a poor thermoelectric."]}, "run_times": {"this_property": ["r²SCAN+SOC single point with band energies, 5 runs (12 atoms, 81 k-points): from 4 s (bands at 8 k-points) to 12 s (bands at 56 k-points) on 16 vCPUs, summing to 36 s.", "Gaussian-process model of a hybrid's correction to the bands, 3 runs: 1 s each on 4 vCPUs (Intel Xeon), summing to 3 s.", "HSE06+SOC single point with band energies, 2 runs (12 atoms, 32 k-points, light settings): 60 s (bands at 20 k-points) and 77 s (bands at 25 k-points) on 16 vCPUs.", "BoltzTraP2, band interpolation and Boltzmann transport (12 atoms, 8 bands, 106 irreducible k-points): 6 s on 4 vCPUs (Intel Xeon).", "BoltzTraP2, band interpolation and search for valleys (12 atoms, 8 bands, 106 irreducible k-points): 3 s on 4 vCPUs (Intel Xeon).", "Together these used 47 vCPU-minutes."]}}